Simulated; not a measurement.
{"formula": "CeHf7O16", "space_group": "P1", "property": "surface energy and band edges", "of": {"face": "(1 0 1)", "terminations": ["O, with O at 0.28 Å, O at 0.42 Å and O at 0.60 Å beneath it as cut", "O, with O at 0.09 Å and O at 0.39 Å beneath it as cut"]}, "method": {"name": "r²SCAN on a slab", "program": "dft"}, "notes": ["The cut breaks 12.9 Hf–O (2.04 to 2.29 Å) and 2.1 Ce–O (2.35 Å) bonds per nm², for the two new faces together.", "The slab's two sides differ, so its energy and stress are their means, and any pair of numbers is in the order of the terminations.", "The slab is bare and stoichiometric. A learned potential (PET-OMat) chose its cut.", "The values leave out spin–orbit coupling.", "The remaining notes are on the crystal's structure and ground state.", "The gap in r²SCAN is typically 20 to 30% too narrow, by our tests.", "With spin–orbit coupling a gap in r²SCAN is usually too narrow, so it needn't be nearer the real one than the gap without."], "caution": "Some of these results are doubtful; see the notes after them.", "structure": {"cell": {"a": 7.175, "b": 7.263, "c": 7.323, "alpha": 60.39, "beta": 60.82, "gamma": 89.68}, "sites": [["Ce", "1a", 0.0023, 0.0022, -0.0019], ["Hf", "1a", 0.0262, 0.5426, 0.9484], ["Hf", "1a", 0.0468, 0.026, 0.4463], ["Hf", "1a", 0.4942, 0.0048, 0.5104], ["Hf", "1a", 0.5095, 0.4938, 0.0093], ["Hf", "1a", 0.522, 0.0413, 0.9453], ["Hf", "1a", 0.5367, 0.5188, 0.4494], ["Hf", "1a", 0.9918, 0.5157, 0.5098], ["O", "1a", 0.0025, 0.3403, 0.8346], ["O", "1a", 0.1247, 0.8931, 0.7357], ["O", "1a", 0.1734, 0.8742, 0.2228], ["O", "1a", 0.1776, 0.3576, 0.1166], ["O", "1a", 0.3072, 0.4824, 0.3537], ["O", "1a", 0.3712, 0.6757, 0.6178], ["O", "1a", 0.4018, 0.1703, 0.697], ["O", "1a", 0.4065, 0.116, 0.2439], ["O", "1a", 0.4896, 0.8112, 0.8515], ["O", "1a", 0.6162, 0.3974, 0.7494], ["O", "1a", 0.6561, 0.8439, 0.1289], ["O", "1a", 0.6726, 0.3887, 0.2016], ["O", "1a", 0.8153, 0.0088, 0.3499], ["O", "1a", 0.8731, 0.1701, 0.6353], ["O", "1a", 0.8761, 0.6771, 0.7083], ["O", "1a", 0.8963, 0.6036, 0.2544]], "relaxed_in": "r²SCAN", "starting_structure": "an ordered model of a disordered alloy, made by putting other elements into a structure from the Materials Project or the Crystallography Open Database and relaxing it with the learned potential PET-OMat", "slab": {"atoms": 72, "thickness_A": 17.8, "surface_cell": {"a": 7.26, "b": 7.34, "gamma": 60.8}}}, "values": {"mean_surface_energy_J_per_m2": null, "ionisation_energy_eV": null, "electron_affinity_eV": null}, "ground_state": {"method": "r²SCAN", "program": "dft", "energy_above_hull_meV_per_atom": 44, "magnetic_order": "none"}, "notes_on_the_results": {"notes": ["As cut, the slab has an electric field inside, from a polar cut or from charge that passes between its sides, and it wasn't relaxed. Another termination of this face needn't have one. Such a field tilts a slab's levels, and makes its energy depend on its thickness. So its figures are unreliable, and none is given as a value.", "The remaining notes are on the crystal's structure and ground state.", "The ground state's band edges weren't searched for again with spin–orbit coupling, so its gap with that may be too wide."], "on_the_method": {"known_error": "None applies, since it gives no value."}}, "run_times": {"this_property": ["The learned potential PET-OMat, first guess at the structure, which DFT may not use (24 atoms): 14 s on 4 vCPUs (AMD EPYC).", "The learned potential PET-OMat, screening and relaxations of candidate slabs, 4 runs (at most 128 atoms): from 2.9 min (1 face) to 6.3 min (13 faces) on 16 vCPUs (AMD EPYC), summing to 16 min.", "r²SCAN single point, 29 runs: from 44 s (48 atoms, 24 k-points) to 74 min (144 atoms, 6 k-points, cell with vacuum) on 16 vCPUs, summing to 11 h.", "r²SCAN single point, 4 runs (24 atoms): from 42 s (36 k-points) to 70 s (45 k-points) on 4 vCPUs (AMD EPYC), summing to 4.0 min.", "r²SCAN single point, 8 runs (144 atoms, cell with vacuum): from 74 min (6 k-points) to 2.4 h (40 k-points) on 32 vCPUs, summing to 15 h.", "r²SCAN single point, with its SCF unconverged, 2 runs (144 atoms, 6 k-points, cell with vacuum): 46 to 58 min each on 16 vCPUs (AMD EPYC).", "r²SCAN relaxation in a fixed cell, 4 runs (6 k-points, cell with vacuum): from 28 min (96 atoms, 8 steps) to 2.3 h (144 atoms, 9 steps) on 16 vCPUs (AMD EPYC), summing to 4.9 h.", "r²SCAN single point with band energies, 2 runs (144 atoms, bands at 17 k-points, cell with vacuum): 43 min (6 k-points) and 1.7 h (12 k-points) on 16 vCPUs (AMD EPYC).", "r²SCAN single point with band energies, 2 runs (24 atoms, bands at 1 k-point): 43 s (3×3×3 k-mesh) and 64 s (36 k-points) on 4 vCPUs (AMD EPYC).", "HSE06 single point with band energies (24 atoms, 36 k-points, bands at 1 k-point): 4.9 min on 16 vCPUs (Intel Xeon).", "HSE06 single point (96 atoms, 2 k-points, cell with vacuum): 80 min on 16 vCPUs (AMD EPYC).", "HSE06 single point (96 atoms, 6 k-points, cell with vacuum): 3.6 h on 32 vCPUs (AMD EPYC).", "Together these used 944 vCPU-hours.", "These runs were for 9 cuts of its faces together."]}}